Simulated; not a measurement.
{"formula": "CsGeB3O7", "space_group": "Pna2_1", "property": "the band gap as a Kohn–Sham gap plus an explicit derivative discontinuity", "method": {"name": "the GLLB-SC potential, starting from the crystal as relaxed in r²SCAN", "program": "GPAW 26.7.0", "run_in": "GLLB-SC", "in_general": "Kuisma and colleagues' potential (2010) models exact exchange, and jumps when an electron is added. It runs self-consistently on the ground state's structure, in any antiferromagnetic order, without spin–orbit coupling. Against measured gaps (Tran and Blaha's list, 2017), at measured cells, ours err by 0.35 eV without bias for 29 common s–p semiconductors. They average 0.8 eV too high for 19 wide-gap insulators, and 0.9 too low for four copper(I) compounds. GPAW gives the levels and the discontinuity, and our own scripts find the band edges. Any check in JDFTx uses pseudopotentials from an atomic solver of our own, since it can't read GPAW's files."}, "structure": {"cell": {"a": 9.58, "b": 9.855, "c": 7.018}, "sites": [["Cs", "4a", 0.0035, 0.1723, 0], ["Ge", "4a", 0.2275, 0.3891, 0.4876], ["B", "4a", 0.0411, 0.718, 0.9531], ["B", "4a", 0.1517, 0.5644, 0.1919], ["B", "4a", 0.1733, 0.509, 0.8612], ["O", "4a", 0.0744, 0.6741, 0.1477], ["O", "4a", 0.0932, 0.6159, 0.8129], ["O", "4a", 0.1043, 0.8507, 0.9147], ["O", "4a", 0.1095, 0.2625, 0.4307], ["O", "4a", 0.1856, 0.5459, 0.3802], ["O", "4a", 0.1997, 0.4767, 0.0523], ["O", "4a", 0.2356, 0.4222, 0.7346]], "relaxed_in": "r²SCAN", "starting_structure": "a measured one from the Crystallography Open Database"}, "values": {"band_gap_in_GLLB-SC_in_eV": 8.35, "excess_of_the_least_direct_gap_over_the_band_gap_in_GLLB-SC_in_eV": 0}, "notes_on_the_results": {"notes": ["Band gap in GLLB-SC, by GPAW, on the structure that r²SCAN gave: 8.35 eV, direct, at Γ.", "The Kohn–Sham levels lie 6.15 eV apart, and the derivative discontinuity raises the empty ones by 2.20 eV.", "Band gap in r²SCAN itself, by our DFT code in the ground state: 5.52 eV, direct, at Γ."]}, "run_times": {"this_calculation": ["GPAW, GLLB-SC ground state and band-edge search (48 atoms, 16 k-points): 55 min on 16 vCPUs (Intel Xeon)."]}}